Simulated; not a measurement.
{"formula": "La3SiSb", "space_group": "Cmmm", "property": "Mössbauer parameters", "of": {"nucleus": "121Sb"}, "method": {"name": "r²SCAN+rVV10", "program": "dft", "known_error": "In our tests its isomer shifts missed 16 measured ones by 0.5 mm/s on average, and its quadrupole couplings missed 83 measured ones of various elements, three of them Sb's, by 10% in the median."}, "notes": ["The parameters are for atoms at rest. Velocities are for the γ ray of 37.13 keV. The coupling is eQVzz, for the ground level's tabulated quadrupole moment Q of −543 mb (Stone, IAEA, INDC(NDS)-0833, 2021).", "The isomer shift is against InSb, from the density at the nucleus by a straight line that is fitted to the measured shifts of 16 sites. In our tests that line put InSb itself at +0.47 mm/s, and not at zero. How well it ranks similar crystals hasn't been tested.", "Spin–orbit coupling is left out, which can move the gradients at and beside Sb. In our tests it moved some heavy elements' by next to nothing, and Bi's in Bi₂Se₃ by over half."], "values": {"sites": {"Sb": {"isomer_shift_mm_per_s": 1.11, "quadrupole_coupling_mm_per_s": 3.38, "Vzz_1e21_V_per_m2": -7.7, "asymmetry": 0.11, "Vzz_axis": "along a"}}}, "structure": {"cell": {"a": 12.011, "b": 11.971, "c": 4.276}, "sites": [["La", "4e", 0.25, 0.25, 0], ["La", "4h", 0.1615, 0, 0.5], ["La", "4j", 0, 0.3633, 0.5], ["Si", "4g", 0.346, 0, 0], ["Sb", "4i", 0, 0.1529, 0]], "relaxed_in": "r²SCAN+rVV10", "starting_structure": "a calculated one, made by putting other elements into a structure from the Materials Project or the Crystallography Open Database and relaxing it with the learned potential PET-OMat"}, "ground_state": {"method": "r²SCAN+rVV10", "program": "dft", "energy_above_hull_meV_per_atom": 35, "magnetic_order": "none"}, "notes_on_the_results": {"notes": ["By Löwdin's projections, Sb's valence shell holds 1.51 s and 3.76 p electrons, of which the p orbital along the axis of Vzz holds 1.29 electrons, and the two across it 1.24 each on average. These counts move charge from anions to cations, so they compare only between sites with like neighbours, and to about 0.03 electron. In our tests an imbalance of under 0.2 electron followed the gradient poorly. In a few test crystals an s electron was worth about −19 mm/s of shift, and a p electron +1."]}, "run_times": {"this_property": ["r²SCAN+rVV10 single point with electric field gradients, 2 runs (10 atoms): 19 s (640 k-points) and 27 s (1,300 k-points) on 16 vCPUs (AMD EPYC).", "r²SCAN+rVV10 single point (10 atoms, 288 k-points): 17 s on 16 vCPUs (AMD EPYC).", "Together these used 17 vCPU-minutes."]}}